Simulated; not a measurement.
{"formula": "Ba6Pt3Sb", "space_group": "P2_1/m", "property": "Bader charges", "method": {"name": "r²SCAN, with Bader's analysis of the density", "program": "our DFT code", "known_error": "In our tests on over 100 crystals, our DFT code's and VASP's mean charges of an element differed by 0.01 e in the median, and by about 0.3 e at most, in perchlorates, where our DFT code's match a calculation with all the electrons."}, "notes": ["Sites are numbered by element in the order of the structure's list, and are given only where an element's atoms differ by 0.05 e or more.", "A Bader charge is not an oxidation state: in a salt it's usually smaller, and in an alloy it also counts how the atoms share the space.", "Our own script averages the atoms' charges, and gives any maximum of the density on a bond between two like atoms of a non-metal or metalloid to those atoms.", "Electrons between the atoms, as in an electride, count as an atom's unless the density has a maximum there.", "The values leave out spin–orbit coupling."], "structure": {"cell": {"a": 12.887, "b": 4.735, "c": 13.299, "beta": 108.13}, "sites": [["Ba", "2e", 0.032, 0.25, 0.3935], ["Ba", "2e", 0.1034, 0.25, 0.9404], ["Ba", "2e", 0.3723, 0.25, 0.5382], ["Ba", "2e", 0.5785, 0.25, 0.9095], ["Ba", "2e", 0.7076, 0.25, 0.2421], ["Ba", "2e", 0.7777, 0.25, 0.7363], ["Pt", "2e", 0.0513, 0.25, 0.164], ["Pt", "2e", 0.3413, 0.25, 0.9153], ["Pt", "2e", 0.8157, 0.25, 0.5022], ["Sb", "2e", 0.4485, 0.25, 0.3008]], "relaxed_in": "r²SCAN", "starting_structure": "a calculated one from the Alexandria database"}, "values": {"mean_charges_e": {"Ba": 1.15, "Pt": -1.7, "Sb": -1.8}, "charges_of_unlike_sites_e": {"Ba1": 1.07, "Ba2": 1.13, "Ba3": 1.23, "Ba4": 1.18, "Ba5": 1.14, "Ba6": 1.18, "Pt1": -1.71, "Pt2": -1.64, "Pt3": -1.76}, "mean_basin_volumes_Å3": {"Ba": 32.7, "Pt": 44.7, "Sb": 55.6}}, "ground_state": {"method": "r²SCAN", "program": "our DFT code", "energy_above_hull_meV_per_atom": 36, "magnetic_order": "none"}, "run_times": {"this_property": ["Our DFT code, r²SCAN single point with Bader charges (20 atoms, 120 k-points): 59 s on 16 vCPUs (Intel Xeon)."]}}